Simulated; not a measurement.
{"formula": "Ni2CoFe3(PO4)6", "space_group": "R3", "property": "band gap", "method": {"name": "HSE06, without phonons or spin–orbit coupling", "program": "dft", "known_error": "In our tests HSE06 and r²SCAN disagreed on which magnets are half-metals, as on Co₂MnSi and Co₂FeSi, and we have no test of one spin's gap against measurement."}, "notes": ["HSE06 exaggerates a metal's splitting of the spins, and can make a half-metal of one that really has no such gap, or no moments.", "The calculation keeps the crystal's symmetry, so it could miss a gap that needs orbitals or charges to order, or atoms to pair.", "The remaining notes are on the crystal's structure and ground state.", "r²SCAN+U can choose the wrong magnetic order, or give one to a crystal that really has none."], "caution": "Some of these results are doubtful; see the notes after them.", "values": {"band_gap_eV": 0.0, "gap_of_one_spin_eV": 2.76, "sizes_of_the_largest_moments_within_atomic_spheres_μB": {"Fe": 3.95, "Co": 3.09, "Ni": 1.76}}, "structure": {"cell": {"a": 8.534, "c": 20.332}, "sites": [["Ni", "3a", 0, 0, -0.0001], ["Ni", "3a", 0, 0, 0.4987], ["Co", "3a", 0, 0, 0.1426], ["Fe", "3a", 0, 0, 0.3543], ["Fe", "3a", 0, 0, 0.6428], ["Fe", "3a", 0, 0, 0.8553], ["P", "9b", 0.0001, 0.2958, 0.2481], ["P", "9b", 0, 0.7032, 0.7492], ["O", "9b", 0.0107, 0.2015, 0.3099], ["O", "9b", 0.0135, 0.8343, 0.4245], ["O", "9b", 0.0054, 0.8053, 0.8111], ["O", "9b", 0.0162, 0.1813, 0.9249], ["O", "9b", 0.1405, 0.675, 0.3542], ["O", "9b", 0.1408, 0.4648, 0.8527], ["O", "9b", 0.1678, 0.4861, 0.239], ["O", "9b", 0.1682, 0.6816, 0.7405]], "relaxed_in": "r²SCAN+U (U = 2.4 eV on Ni, 2.3 eV on Co and 2.5 eV on Fe)", "starting_structure": "a calculated one from the Alexandria database"}, "ground_state": {"method": "r²SCAN+U", "program": "dft", "energy_above_hull_meV_per_atom": 79, "band_gap_eV": 0.0, "magnetic_order": "ferromagnetic", "kind_of_order_is_decided_in_this_method": false}, "notes_on_the_results": {"notes": ["Those differ slightly, which adds to the error of any difference between the runs, and can by itself fail a check.", "It is a half-metal in HSE06: the minority spin has a gap of 2.76 eV, with the Fermi level about 0.1 eV above the gap's lower edge.", "In r²SCAN+U it isn't a half-metal.", "HSE06's run for the gap ends with other moments than the ground state's: the net moment per formula unit goes from 22.04 to 21.00 μB.", "The remaining notes are on the crystal's structure and ground state.", "The ground state's Fermi level lies about 0.2 eV below a gap of about 1.3 eV, with 2 holes between them for every 36 atoms.", "The crystal comes out as a metal with its U, which suits insulators: a U favours moments, and an order of charges or orbitals that would open a gap can be missed."]}, "run_times": {"this_property": ["HSE06 single point with band energies, 2 runs (36 atoms, 50 k-points, bands at 7 k-points, spin-polarised): 3.8 to 4.0 min each on 32 vCPUs (AMD EPYC).", "PBEsol+U single point (36 atoms, 9 k-points, spin-polarised): 49 s on 4 vCPUs (AMD EPYC).", "PBEsol+U search for the lowest filling of the orbitals (36 atoms, 9 k-points, spin-polarised, light settings): 4.7 min on 4 vCPUs (AMD EPYC).", "PBEsol+U single point (36 atoms, 9 k-points, spin-polarised): 19 s on 4 vCPUs (AMD EPYC).", "Together these used 4.5 vCPU-hours."]}}